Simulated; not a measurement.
{"material": "amorphous SiO₂/largely crystalline HfO₂ with an oxide layer of 50% Ce and 50% In", "family": "dipole layers between amorphous silica and largely crystalline hafnia", "design": {"dopant": "Ce", "codopant": "In", "share": 50}, "added_cations_1e14_per_cm2": {"Ce": 3.63, "In": 3.63}, "method": "Learned potentials made this structure. NEP89 quenched the two films, and PET-MAD relaxed them, and then, with every mass set to 25 u, melted the middle of the stack at 5000 K, held it at 3200 K for 4.5 ps, cooled it to 1400 K in 9 ps and then to 100 K, and relaxed it. r²SCAN at 500 eV (PAW, Γ point, dipole correction) then relaxed it for up to 12 steps, towards 0.12 eV/Å. Atoms tagged 0 stayed where the potentials put them, and those tagged 2 moved as one body. The undoped stacks' and crystalline oxides' values were calculated beforehand in the DFT code, with the same PAW files. A threshold shift is the vacuum step of a blank, which is the same stack with a layer of HfO₂, less this stack's.", "check_against_measurements": "This method missed its check: for six elements, differences between mean shifts were 0.32 V off, where 0.25 was allowed and predicting no change gives 0.44. That supports a large change's direction, and not its size. The other quantities are unchecked. No measured shift was compared for Ce. No measured shift was compared for In.", "limits": "There is no silicon channel, gate metal or fixed charge, and the layer was put at the interface by hand. The potentials have no explicit long-range electrostatics. PET-MAD's energies favour large dipoles more than r²SCAN's do, so it probably exaggerates differences between layers. The slab's free faces can set its gap. The melt's height is fixed by an assumed volume for each oxide, which the added thickness mostly repeats.", "note": "This is one small glass. Its step scatters from glass to glass by 0.6 to 1.2 V, depending on the layer, so only the mean of many is a prediction. A state's shares are as the DFT code divides it among the atoms, and another division would give other shares.", "zero_of_the_shifts": "The blank only adds HfO₂ to HfO₂, which should shift nothing, yet its vacuum step lies 0.26 ± 0.05 V from that of the stack with no layer, for an unknown cause. So the zero of these shifts is unsure by about that much, and those from the blank were mostly more negative than the measured ones.", "threshold_shift_of_all_cells_V": {"mean": -0.339, "standard_error": 0.061, "cells": 121, "mean_from_the_stack_with_no_layer": -0.083}, "r2SCAN": {"vacuum_step_hafnia_less_silica_eV": -0.481, "slab_gap_eV": 0.404, "highest_filled_state_shares": {"O": 0.94, "Si": 0.0, "Hf": 0.06, "In": 0.0, "Ce": 0.0}, "lowest_empty_state_shares": {"O": 0.03, "Si": 0.0, "Hf": 0.0, "In": 0.0, "Ce": 0.97}, "threshold_shift_V": -0.609, "largest_force_left_eV_per_angstrom": 0.073, "dopants": {"Ce": {"effective_coordination_number": 3.75, "oxygen_bond_angstrom": 2.158, "share_of_its_oxygens_on_Si": 0.2, "share_of_its_oxygens_on_Hf": 0.53}, "In": {"effective_coordination_number": 4.67, "oxygen_bond_angstrom": 2.096, "share_of_its_oxygens_on_Si": 0.38, "share_of_its_oxygens_on_Hf": 0.38}}, "Si_O_Si_bridges": 43, "oxygens_on_one_Si": 10, "O_O_bonds": 0}, "structure_from_the_learned_potentials": {"cell_angstrom": [10.5, 10.5, 30.0], "elements": "O O O Si O O Si Si O O O O O O Si O O Si Si O O O Si O O Si Si Si Si O O O Si Si O O O O O O O O O Si O Si O O O O O O Si Si Si O Si O Si O Si O O Si O Si Si O O O O O O O Hf Hf O O O Hf O O O Hf O Hf Hf O O O O Hf O Hf O O Hf O Hf O Hf O O Hf O Hf O O O O O O Hf O O O O Hf Hf Hf O O O O O Hf O Hf O O O Hf Hf Hf O O Hf O Hf O O O O O O O O O O O In In O O Ce O Ce O O Ce In O O O Ce In", "tags": "0101010001001100011110011111000000101000011100110011001110000000111100112121111221111222211111112111122221221222211122112221111212112112212211211111111111111111111111", "positions_angstrom": [[1.491, 1.993, 9.08], [2.117, 4.081, 10.559], [9.067, 2.102, 5.574], [5.763, 8.44, 13.523], [9.126, 8.83, 7.731], [9.064, 4.241, 18.147], [10.117, 4.784, 8.455], [3.852, 3.66, 6.743], [1.049, 8.034, 7.798], [6.254, 9.484, 12.346], [8.272, 7.332, 5.731], [5.706, 0.946, 8.301], [7.31, 2.011, 10.143], [0.181, 10.184, 9.292], [5.2, 6.271, 7.357], [8.322, 10.027, 5.536], [3.523, 3.583, 8.303], [0.717, 0.992, 10.071], [4.451, 2.508, 11.932], [0.309, 3.923, 12.583], [1.766, 0.459, 11.17], [2.605, 4.09, 5.83], [10.39, 8.672, 8.734], [10.141, 2.003, 10.787], [8.962, 6.04, 12.099], [7.537, 2.019, 11.764], [2.259, 0.383, 12.698], [9.918, 3.557, 11.281], [1.323, 4.971, 6.205], [8.034, 4.657, 5.928], [4.728, 7.453, 6.351], [4.507, 6.543, 8.805], [7.152, 0.854, 9.052], [3.943, 8.838, 6.647], [3.013, 7.829, 10.657], [4.949, 4.838, 6.653], [9.98, 4.604, 10.038], [9.481, 3.463, 7.751], [6.614, 1.457, 5.855], [8.233, 0.871, 7.833], [0.058, 4.29, 5.465], [7.462, 10.05, 9.954], [3.576, 1.448, 12.904], [4.05, 7.962, 9.444], [1.112, 4.947, 7.833], [1.286, 8.006, 6.186], [1.136, 0.778, 13.719], [3.937, 2.202, 10.433], [4.82, 10.1, 6.22], [6.773, 6.34, 7.618], [8.323, 3.491, 11.82], [10.053, 7.752, 10.056], [9.26, 3.594, 6.134], [5.319, 1.043, 6.71], [2.741, 2.991, 9.583], [7.547, 7.654, 10.948], [6.655, 8.999, 10.843], [9.29, 6.03, 7.816], [9.034, 8.709, 6.107], [0.013, 8.662, 5.457], [8.076, 6.075, 6.734], [2.578, 8.879, 5.797], [1.52, 6.485, 5.708], [8.101, 0.973, 6.21], [9.518, 8.488, 12.628], [3.092, 7.873, 12.298], [9.157, 7.493, 11.403], [4.652, 7.465, 12.788], [3.565, 8.89, 8.226], [4.25, 2.17, 6.314], [5.33, 8.694, 10.042], [4.494, 6.319, 16.34], [6.939, 5.422, 23.836], [8.099, 6.559, 19.033], [4.227, 5.659, 23.936], [4.492, 9.663, 19.965], [6.272, 0.214, 20.362], [2.772, 9.313, 18.738], [7.243, 5.454, 16.829], [4.344, 1.757, 23.976], [8.251, 0.308, 23.978], [2.042, 2.615, 17.36], [3.211, 0.313, 15.933], [9.94, 0.884, 20.112], [2.894, 9.384, 12.869], [7.009, 7.35, 23.15], [1.445, 3.615, 22.367], [5.306, 7.372, 24.369], [0.025, 3.54, 23.955], [8.486, 1.238, 21.556], [6.493, 2.934, 17.965], [10.427, 2.804, 17.551], [5.291, 8.079, 19.163], [9.375, 6.091, 17.204], [4.485, 0.69, 18.539], [6.759, 1.651, 15.405], [9.602, 9.13, 23.771], [2.641, 4.104, 20.764], [1.612, 7.751, 19.192], [5.285, 5.326, 18.961], [7.167, 4.606, 18.902], [8.068, 8.108, 24.542], [8.354, 6.232, 22.005], [9.217, 5.159, 23.53], [5.734, 2.006, 22.542], [2.47, 0.644, 17.669], [2.758, 2.166, 22.894], [4.937, 5.446, 22.121], [4.484, 3.209, 15.794], [2.373, 5.072, 23.373], [3.022, 0.048, 24.135], [8.526, 9.063, 22.061], [6.429, 3.928, 22.388], [2.549, 6.121, 18.557], [3.539, 9.852, 21.754], [0.031, 7.672, 17.881], [10.3, 6.819, 24.016], [4.217, 8.986, 23.605], [3.706, 5.584, 20.193], [9.113, 9.683, 17.406], [4.674, 3.707, 24.45], [5.535, 0.067, 24.096], [8.062, 3.346, 23.434], [8.716, 1.231, 18.302], [8.296, 7.848, 16.542], [8.914, 7.692, 20.478], [7.069, 4.522, 14.099], [9.428, 1.851, 23.312], [1.051, 10.32, 20.528], [0.249, 0.402, 23.923], [0.302, 2.475, 19.414], [6.645, 1.011, 18.537], [6.871, 0.166, 22.47], [8.878, 7.93, 14.481], [7.219, 3.799, 20.668], [2.92, 7.4, 23.831], [1.731, 0.27, 22.402], [7.026, 9.931, 17.431], [1.337, 6.877, 22.624], [5.842, 8.821, 22.202], [0.398, 1.88, 21.872], [0.14, 5.158, 22.041], [0.879, 8.846, 22.738], [9.084, 9.424, 19.44], [8.335, 0.979, 12.643], [2.174, 4.518, 14.56], [0.453, 0.313, 17.503], [9.329, 9.753, 15.258], [4.396, 4.076, 12.339], [9.792, 2.618, 15.46], [9.672, 0.986, 14.183], [0.099, 4.381, 14.646], [2.771, 7.195, 20.95], [0.538, 4.755, 16.792], [6.843, 5.389, 12.435], [5.995, 2.115, 12.325], [5.948, 7.375, 17.267], [7.019, 7.421, 13.83], [0.274, 7.316, 20.662], [3.004, 4.59, 16.567], [6.516, 3.689, 15.937], [2.074, 6.779, 12.812], [5.407, 9.195, 14.867], [9.689, 6.224, 15.09], [4.952, 0.937, 15.011], [2.386, 4.79, 12.468]]}, "structure_after_r2SCAN": {"cell_angstrom": [10.5, 10.5, 30.0], "elements": "O O O Si O O Si Si O O O O O O Si O O Si Si O O O Si O O Si Si Si Si O O O Si Si O O O O O O O O O Si O Si O O O O O O Si Si Si O Si O Si O Si O O Si O Si Si O O O O O O O Hf Hf O O O Hf O O O Hf O Hf Hf O O O O Hf O Hf O O Hf O Hf O Hf O O Hf O Hf O O O O O O Hf O O O O Hf Hf Hf O O O O O Hf O Hf O O O Hf Hf Hf O O Hf O Hf O O O O O O O O O O O In In O O Ce O Ce O O Ce In O O O Ce In", "tags": "0101010001001100011110011111000000101000011100110011001110000000111100112121111221111222211111112111122221221222211122112221111212112112212211211111111111111111111111", "positions_angstrom": [[1.491, 1.993, 9.08], [2.126, 4.106, 10.527], [9.067, 2.102, 5.574], [5.748, 8.343, 13.514], [9.126, 8.83, 7.731], [9.083, 4.046, 18.038], [10.117, 4.784, 8.455], [3.852, 3.66, 6.743], [1.049, 8.034, 7.798], [6.251, 9.425, 12.377], [8.272, 7.332, 5.731], [5.706, 0.946, 8.301], [7.302, 2.045, 10.104], [0.174, 10.183, 9.279], [5.2, 6.271, 7.357], [8.322, 10.027, 5.536], [3.523, 3.583, 8.303], [0.707, 0.989, 10.06], [4.436, 2.483, 11.922], [0.294, 3.915, 12.526], [1.746, 0.45, 11.161], [2.605, 4.09, 5.83], [10.39, 8.672, 8.734], [10.112, 1.995, 10.743], [8.897, 6.025, 12.064], [7.518, 1.996, 11.728], [2.231, 0.375, 12.691], [9.887, 3.534, 11.254], [1.323, 4.971, 6.205], [8.034, 4.657, 5.928], [4.728, 7.453, 6.351], [4.507, 6.543, 8.805], [7.152, 0.854, 9.052], [3.943, 8.838, 6.647], [2.979, 7.822, 10.643], [4.949, 4.838, 6.653], [9.948, 4.605, 10.033], [9.481, 3.463, 7.751], [6.614, 1.457, 5.855], [8.233, 0.871, 7.833], [0.058, 4.29, 5.465], [7.433, 10.063, 9.975], [3.543, 1.442, 12.886], [4.033, 7.961, 9.447], [1.112, 4.947, 7.833], [1.286, 8.006, 6.186], [1.092, 0.766, 13.699], [3.92, 2.186, 10.422], [4.82, 10.1, 6.22], [6.773, 6.34, 7.618], [8.298, 3.473, 11.81], [10.046, 7.737, 10.041], [9.26, 3.594, 6.134], [5.319, 1.043, 6.71], [2.736, 2.989, 9.576], [7.53, 7.649, 10.892], [6.635, 8.995, 10.852], [9.29, 6.03, 7.816], [9.034, 8.709, 6.107], [0.013, 8.662, 5.457], [8.076, 6.075, 6.734], [2.578, 8.879, 5.797], [1.52, 6.485, 5.708], [8.101, 0.973, 6.21], [9.48, 8.457, 12.602], [3.065, 7.865, 12.285], [9.127, 7.486, 11.368], [4.627, 7.417, 12.736], [3.565, 8.89, 8.226], [4.25, 2.17, 6.314], [5.304, 8.693, 10.064], [4.512, 6.064, 16.196], [6.993, 5.18, 23.719], [8.112, 6.349, 18.919], [4.281, 5.418, 23.819], [4.522, 9.436, 19.859], [6.287, -0.015, 20.259], [2.838, 9.061, 18.603], [7.265, 5.259, 16.705], [4.397, 1.515, 23.858], [8.305, 0.066, 23.861], [2.06, 2.417, 17.258], [3.192, 0.111, 15.881], [9.997, 0.665, 20.011], [2.898, 9.383, 12.856], [7.062, 7.108, 23.032], [1.498, 3.374, 22.25], [5.359, 7.13, 24.252], [0.078, 3.298, 23.838], [8.535, 0.995, 21.44], [6.521, 2.734, 17.842], [10.446, 2.612, 17.473], [5.34, 7.852, 19.063], [9.406, 5.901, 17.123], [4.495, 0.51, 18.456], [6.813, 1.446, 15.242], [9.655, 8.888, 23.654], [2.727, 3.859, 20.636], [1.674, 7.504, 19.084], [5.333, 5.14, 18.819], [7.201, 4.394, 18.81], [8.121, 7.866, 24.425], [8.408, 5.99, 21.888], [9.271, 4.917, 23.412], [5.788, 1.764, 22.425], [2.473, 0.439, 17.621], [2.811, 1.924, 22.777], [4.991, 5.205, 22.004], [4.53, 2.987, 15.717], [2.426, 4.83, 23.256], [3.075, -0.193, 24.018], [8.58, 8.821, 21.944], [6.483, 3.686, 22.27], [2.623, 5.88, 18.44], [3.586, 9.615, 21.631], [0.09, 7.424, 17.792], [10.354, 6.577, 23.898], [4.27, 8.744, 23.488], [3.784, 5.348, 20.109], [9.105, 9.524, 17.336], [4.728, 3.465, 24.333], [5.589, -0.175, 23.978], [8.116, 3.105, 23.317], [8.729, 1.038, 18.213], [8.312, 7.667, 16.468], [8.966, 7.464, 20.373], [6.97, 4.415, 13.994], [9.482, 1.609, 23.195], [1.141, 10.115, 20.371], [0.303, 0.16, 23.806], [0.317, 2.295, 19.325], [6.65, 0.822, 18.469], [6.925, -0.075, 22.353], [8.885, 7.761, 14.444], [7.236, 3.523, 20.532], [2.974, 7.158, 23.714], [1.784, 0.028, 22.285], [7.024, 9.749, 17.366], [1.39, 6.635, 22.507], [5.895, 8.579, 22.085], [0.45, 1.634, 21.753], [0.195, 4.915, 21.915], [0.932, 8.604, 22.621], [9.144, 9.202, 19.339], [8.326, 0.924, 12.548], [2.205, 4.365, 14.474], [0.458, 0.122, 17.441], [9.348, 9.581, 15.196], [4.414, 4.061, 12.295], [9.713, 2.484, 15.39], [9.596, 0.831, 14.14], [0.131, 4.196, 14.602], [2.825, 6.954, 20.827], [0.58, 4.57, 16.712], [6.817, 5.353, 12.376], [5.976, 2.062, 12.274], [5.962, 7.146, 17.163], [6.996, 7.297, 13.78], [0.316, 7.084, 20.542], [3.027, 4.406, 16.5], [6.585, 3.464, 15.834], [2.045, 6.775, 12.807], [5.388, 9.036, 14.883], [9.706, 6.052, 15.0], [4.922, 0.804, 14.97], [2.387, 4.789, 12.435]]}, "run_times": ["melt and quench of 2 cells with the learned potential PET-MAD, 64 runs (166 atoms): 2,064 to 6,425 s each on 4 vCPUs (AMD EPYC, Intel Xeon).", "r²SCAN relaxation, 127 runs (166 atoms): 439 to 4,465 s each on 16 vCPUs (AMD EPYC, Intel Xeon).", "HSE06 single point, 4 runs (166 atoms): 802 to 1,595 s each on 16 vCPUs (AMD EPYC, Intel Xeon).", "r²SCAN relaxation, with no result as it passed its time limit: 21,604 s on 16 vCPUs (AMD EPYC)."]}